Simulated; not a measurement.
{"formula": "PdGeS", "space_group": "Pca2_1", "property": "refractive index and optical absorption", "method": {"name": "r²SCAN by independent particles, moved to HSE06's gap, without excitons, local fields, phonons or spin–orbit coupling", "program": "dft", "known_error": "In our tests on 54 crystals with direct gaps over 1.2 eV, it missed the refractive index measured below the gap by 3% on average, while Abbe numbers were about a quarter too high, and absorption near the edge was often only half the measured."}, "notes": ["The onsets share the error of HSE06's gap. In our tests on nine compounds of Pd, Pt or Ir without moments, none an oxide, fluoride or chloride, HSE06 missed the measured gap by 0.3 eV on average, either way.", "Coordinates of k are in the reciprocal axes of the conventional cell."], "caution": "The crystal's structure or ground state is in some doubt; see the notes after the results.", "structure": {"cell": {"a": 5.909, "b": 5.969, "c": 5.872}, "sites": [["Pd", "4a", 0.0041, 0.2496, 0], ["Ge", "4a", 0.1089, 0.367, 0.3905], ["S", "4a", 0.1153, 0.8616, 0.1113]], "relaxed_in": "r²SCAN", "starting_structure": "a calculated one, made by putting other elements into a structure from the Materials Project or the Crystallography Open Database and relaxing it with the learned potential PET-OMat"}, "values": {"refractive_index_at_long_wavelengths": 4.55, "electronic_permittivity": 20.7, "refractive_index_at_589_nm": 4.9, "refractive_index_at_589_nm_by_polarisation": {"along a": 4.65, "along b": 5.4, "along c": 4.63}, "birefringence_at_long_wavelengths": 0.194, "birefringence_at_589_nm": 0.774, "abbe_number": null, "onset_of_direct_absorption_at_1_per_μm_eV": 0.92, "onset_above_band_gap_eV": 0.46, "onset_of_direct_absorption_at_10_per_μm_eV": 1.2, "direct_absorption_at_589_nm_per_μm": 45, "efficiency_of_an_ideal_solar_cell_0.5_μm_thick_by_direct_absorption_percent": 9.8}, "ground_state": {"method": "r²SCAN", "program": "dft", "energy_above_hull_meV_per_atom": 0, "magnetic_order": "none"}, "notes_on_the_results": {"notes": ["Every transition is moved up by 0.20 eV, which makes the least direct gap 0.91 eV, as in HSE06. The band gap in HSE06 is 0.47 eV, and without phonons nothing is absorbed between the two.", "The transition across r²SCAN's least direct gap, at a point near k = (0.39, 0.5, 0.36), is allowed: its Kane energy 2|p|²/m is 1.65 eV, as a mean over polarisations (2.1 along a, 0.00 along b and 2.9 along c).", "Some polarisation reaches 1 per μm at 0.91 eV, and at 0.99 eV all of them do, a spread of 0.08 eV. By axis, it is first reached at 0.92 eV along a, 0.99 eV along b and 0.91 eV along c.", "Up to 8 eV, the mean ε₂, smoothed, has a peak of 27 at 2.5 eV.", "Light of 589 nm lies above the direct gap, so the index there is the real part of a complex one, which we haven't tested and which can change fast with the wavelength. The mean index doesn't rise from 656 nm to 486, where it is 5.25 and 4.42, so it has no Abbe number.", "Sunlight (AM1.5G) offers 66.8 mA/cm² above the band gap of 0.47 eV, of which a film 500 nm thick on a mirror, with no reflection at its front, absorbs 51.5 by direct transitions. With only the radiative loss of a perfect absorber with that gap, a film's efficiency would be 9.8%.", "The remaining notes are on the crystal's structure and ground state.", "In r²SCAN, a gap as narrow as this crystal's is often half the real one, or less."]}, "run_times": {"this_property": ["HSE06 single point with band energies, 4 runs (12 atoms, 5×5×5 k-mesh): from 78 s (bands at 17 k-points) to 90 s (bands at 18 k-points) on 16 vCPUs (AMD EPYC), summing to 5.5 min.", "HSE06 single point (12 atoms, 5×5×5 k-mesh): 87 s on 16 vCPUs (AMD EPYC).", "r²SCAN single point with independent-particle optics, 2 runs (12 atoms, 150 k-points): 41 s (1 k-point for the optics, 37 empty bands) and 12 min (62 empty bands) on 4 vCPUs (AMD EPYC).", "Together these used 2.7 vCPU-hours."]}}